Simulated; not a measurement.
{"material": "amorphous Hf₄₅Ba₂₉Al₁₉Ta₇ oxide", "family": "amorphous high-κ oxides", "design": {"base": "Hf", "second": "Ba", "second_percent": 29, "third": "Ta", "third_percent": 7, "fourth": "Al", "fourth_percent": 19, "nitrogen": 0}, "nominal_atomic_percent": {"Al": 7.17, "Ba": 10.94, "Hf": 16.98, "O": 62.26, "Ta": 2.64}, "method": "One cell of this glass, which learned potentials quenched from the melt and DFT then relaxed. One cell's values scatter about the glass's. Springs kept the hot anions from pairing. So fast a quench leaves more disorder than a real glass has, and the composition may really crystallise or unmix. VASP then calculated the cells in r²SCAN+rVV10 at one k-point, without spin. A cell counts as relaxed if no force is over 0.15 eV/Å. A learned potential proposes how the ions follow a strain or a field, and directions in which it slides are pinned. That can leave one cell's modulus a fifth too high. The moduli are Voigt's averages, an upper bound. Neighbours are counted within 1.32 times the cation's usual distance to its three nearest anions, and their means are over the cations. The mean bond length averages each kind of bond's median. The formation energy is from the elements' crystals and molecules, whose runs had their own cutoff and k-meshes, with no correction. The electrons' responses are plain r²SCAN's. The spectrum is of independent electrons on a finer mesh, with the empty bands raised by HSE06's shift. Tauc's line is fitted where α is 30,000 to 200,000 per cm, and no gap is given where it ends well below the cells' lowest transitions. The index is at 633 nm, from ε∞ in a finite field, with that spectrum's dispersion.", "check_against_measurements": {"summary": "Against measurements on dense films and bulk glasses of oxides and oxynitrides, this method's mean error, and its root-mean-square error in a change, were: density 1% low and 5% (45 cases); Young's modulus 18% low and 21% (29 cases); index 1% high and 3% (34 cases); dielectric constant κ 3% low and 37% (76 cases); Tauc gap 13% low and 23% (31 cases, and 1 with no value). Over amorphous materials of all sorts, they were 1% high and 2% for 50 bond lengths, and 1% high and 13% for 53 coordination numbers. No formation energy or thermal conductivity was compared.", "properties": {"density": {"bar": "met", "least_change_taken_as_resolved": "12%"}, "Young's modulus": {"bar": "missed, with an error in a change of 21% (23% among films), against a bar of 11% and 64% for predicting no change", "least_change_taken_as_resolved": "26%"}, "refractive index": {"bar": "missed, with an error in a change of 4.1% among films, against a bar of 3.5% and 19% for predicting no change", "least_change_taken_as_resolved": "7%"}, "dielectric constant κ": {"bar": "missed, with an error in a change of 37% (45% among films), against a bar of 15% and 90% for predicting no change", "least_change_taken_as_resolved": "57%"}, "Tauc gap": {"bar": "missed, with an error in a change of 23%, against a bar of 9% and 39% for predicting no change", "least_change_taken_as_resolved": "26%"}, "mean bond length": {"bar": "missed, with an error in a change of 2.7% among films, against a bar of 2% and 22% for predicting no change", "least_change_taken_as_resolved": "4%"}, "mean coordination number": {"bar": "missed, with an error in a change of 13% (15% among films), against a bar of 10% and 69% for predicting no change", "least_change_taken_as_resolved": "17%"}}}, "atoms_in_the_cell": {"Al": 8, "Ba": 11, "Hf": 17, "O": 62, "Ta": 2}, "density_g_per_cm3": 6.807, "youngs_modulus_gpa": 94.34, "mean_coordination": 6.053, "mean_bond_length_angstrom": 2.316, "formation_energy_ev_per_atom": -3.483, "bulk_modulus_gpa": 77.127, "shear_modulus_gpa": 36.393, "failures": [], "structure_from_the_learned_potential": {"cubic_cell_side_angstrom": 11.442, "positions_angstrom": {"Al": [[10.115, 7.413, 6.323], [7.718, 3.727, 3.207], [8.487, 6.222, 1.727], [1.909, 6.91, 6.861], [10.322, 2.536, 1.981], [10.955, 5.271, 0.081], [7.873, 4.793, 6.24], [9.625, 7.244, 3.771]], "Ba": [[3.345, 0.388, 9.859], [0.78, 5.158, 3.284], [4.403, 5.766, 3.714], [7.979, 6.181, 9.52], [7.193, 9.897, 8.488], [0.077, 8.863, 9.385], [11.349, 1.975, 9.904], [4.103, 10.368, 6.246], [7.457, 0.202, 4.35], [6.915, 1.857, 0.259], [2.793, 4.858, 10.025]], "Hf": [[4.534, 2.152, 4.117], [2.184, 3.388, 6.489], [4.736, 6.139, 7.062], [8.568, 8.859, 0.538], [0.62, 0.814, 3.896], [5.812, 5.296, 0.42], [3.186, 2.549, 1.279], [8.148, 1.939, 8.21], [5.151, 2.592, 7.339], [10.985, 4.818, 7.818], [6.567, 7.932, 5.132], [2.302, 7.581, 1.031], [5.577, 8.49, 1.328], [3.474, 10.929, 2.532], [10.487, 10.911, 6.654], [1.391, 8.886, 4.339], [10.338, 2.893, 5.385]], "O": [[0.182, 6.749, 7.378], [7.196, 3.568, 7.327], [8.804, 8.627, 10.034], [4.614, 4.407, 8.03], [7.171, 4.294, 10.954], [4.051, 0.802, 0.919], [7.118, 7.131, 0.705], [0.635, 8.778, 0.744], [11.167, 2.814, 3.523], [2.538, 1.244, 3.186], [1.133, 1.929, 5.564], [5.556, 8.854, 10.714], [6.196, 1.413, 8.679], [9.565, 6.304, 0.34], [7.126, 5.114, 2.264], [8.521, 3.787, 4.878], [1.048, 11.23, 10.98], [6.66, 9.711, 5.877], [3.264, 1.969, 7.696], [5.061, 6.197, 10.256], [1.896, 8.484, 6.168], [8.662, 0.292, 7.222], [10.104, 0.932, 5.05], [5.812, 7.476, 8.122], [1.271, 3.854, 8.205], [0.205, 4.346, 5.841], [9.579, 5.638, 3.081], [10.004, 9.012, 7.081], [9.84, 10.414, 0.516], [9.237, 5.779, 6.98], [9.915, 3.006, 7.447], [2.642, 5.513, 6.056], [9.039, 8.021, 2.344], [7.047, 9.92, 1.172], [8.619, 7.541, 5.176], [4.61, 3.69, 0.493], [1.978, 7.429, 3.04], [2.031, 2.659, 11.208], [6.173, 2.9, 3.441], [4.645, 7.569, 5.613], [3.147, 6.94, 8.141], [6.092, 8.088, 3.254], [8.612, 2.505, 2.302], [4.048, 3.407, 5.614], [1.221, 10.494, 2.672], [3.686, 9.311, 1.356], [11.091, 7.536, 4.707], [5.027, 0.227, 3.477], [0.37, 10.563, 5.068], [10.817, 5.063, 9.757], [11.105, 0.909, 1.945], [4.289, 6.734, 1.326], [4.103, 9.688, 8.673], [1.12, 5.95, 0.604], [6.502, 5.808, 5.834], [8.795, 1.723, 9.98], [2.735, 7.876, 10.502], [3.301, 3.612, 2.999], [5.538, 1.35, 5.782], [3.153, 9.774, 4.123], [0.102, 11.245, 8.178], [10.85, 3.688, 0.829]], "Ta": [[4.384, 8.021, 9.523], [0.18, 10.604, 1.001]]}}, "structure_relaxed_by_dft": {"cubic_cell_side_angstrom": 11.426, "positions_angstrom": {"Al": [[10.103, 7.395, 6.323], [7.705, 3.726, 3.212], [8.462, 6.218, 1.739], [1.911, 6.913, 6.851], [10.298, 2.543, 1.977], [10.932, 5.285, 0.089], [7.863, 4.78, 6.233], [9.614, 7.224, 3.777]], "Ba": [[3.341, 0.361, 9.83], [0.798, 5.146, 3.296], [4.403, 5.764, 3.688], [7.974, 6.153, 9.5], [7.175, 9.887, 8.473], [0.09, 8.851, 9.366], [11.331, 1.976, 9.897], [4.108, 10.374, 6.229], [7.457, 0.209, 4.335], [6.885, 1.84, 0.259], [2.789, 4.868, 10.03]], "Hf": [[4.519, 2.148, 4.115], [2.196, 3.394, 6.497], [4.728, 6.109, 7.032], [8.575, 8.815, 0.527], [0.613, 0.825, 3.886], [5.811, 5.288, 0.427], [3.175, 2.548, 1.282], [8.135, 1.935, 8.201], [5.148, 2.586, 7.335], [10.972, 4.815, 7.815], [6.557, 7.916, 5.126], [2.309, 7.574, 1.03], [5.58, 8.482, 1.315], [3.468, 10.917, 2.522], [10.468, 10.89, 6.634], [1.396, 8.874, 4.336], [10.339, 2.879, 5.393]], "O": [[0.186, 6.744, 7.372], [7.171, 3.58, 7.342], [8.809, 8.603, 10.003], [4.537, 4.386, 8.024], [7.176, 4.28, 10.951], [4.023, 0.792, 0.903], [7.106, 7.117, 0.702], [0.638, 8.762, 0.744], [11.142, 2.815, 3.517], [2.554, 1.247, 3.196], [1.12, 1.948, 5.554], [5.553, 8.852, 10.69], [6.181, 1.39, 8.673], [9.55, 6.332, 0.354], [7.099, 5.119, 2.275], [8.505, 3.762, 4.883], [1.047, 11.213, 10.947], [6.65, 9.699, 5.867], [3.262, 1.943, 7.675], [5.071, 6.192, 10.238], [1.896, 8.493, 6.175], [8.648, 0.301, 7.197], [10.094, 0.921, 5.029], [5.815, 7.442, 8.099], [1.271, 3.846, 8.211], [0.211, 4.347, 5.848], [9.552, 5.617, 3.083], [9.99, 8.999, 7.072], [9.817, 10.395, 0.539], [9.223, 5.767, 6.97], [9.887, 3.013, 7.448], [2.639, 5.512, 6.044], [9.022, 8.01, 2.362], [7.049, 9.894, 1.162], [8.609, 7.527, 5.182], [4.608, 3.678, 0.505], [2.003, 7.414, 3.04], [2.022, 2.673, 11.2], [6.151, 2.907, 3.424], [4.631, 7.552, 5.599], [3.152, 6.93, 8.125], [6.088, 8.073, 3.244], [8.588, 2.5, 2.304], [4.063, 3.417, 5.612], [1.224, 10.493, 2.669], [3.682, 9.293, 1.35], [11.086, 7.517, 4.711], [5.029, 0.231, 3.461], [0.371, 10.552, 5.051], [10.796, 5.081, 9.752], [11.091, 0.922, 1.932], [4.287, 6.713, 1.308], [4.132, 9.673, 8.639], [1.115, 5.948, 0.613], [6.488, 5.785, 5.809], [8.781, 1.702, 9.969], [2.729, 7.864, 10.477], [3.254, 3.625, 3.002], [5.538, 1.353, 5.766], [3.156, 9.758, 4.111], [0.099, 11.239, 8.159], [10.818, 3.697, 0.822]], "Ta": [[4.388, 7.996, 9.495], [0.181, 10.592, 0.996]]}}, "run_times": ["melt and quench on the learned potential PET-MAD-S 1.6 (with VASP's single points, to correct its pressure), 6 runs (100 to 101 atoms): 5,413 to 7,638 s each on 4 vCPUs (AMD EPYC, Intel Xeon).", "r²SCAN+rVV10 relaxation in VASP, 6 runs (100 to 101 atoms): 484 to 3,318 s each on 16 vCPUs (AMD EPYC, Intel Xeon).", "r²SCAN response to a field in VASP, 4 runs (100 to 101 atoms): 1,097 to 3,148 s each on 16 vCPUs (AMD EPYC, Intel Xeon).", "r²SCAN+rVV10 force constants in VASP, 4 runs (100 to 101 atoms): 679 to 946 s each on 16 vCPUs (AMD EPYC).", "r²SCAN+rVV10 elastic constants in VASP, 6 runs (100 to 101 atoms): 629 to 2,509 s each on 16 vCPUs (AMD EPYC).", "HSE06 levels in VASP, 4 runs (100 to 101 atoms): 142 to 418 s each on 16 vCPUs (AMD EPYC, Intel Xeon).", "r²SCAN optical spectrum in VASP, 4 runs (100 to 101 atoms): 549 to 1,081 s each on 16 vCPUs (AMD EPYC, Intel Xeon)."]}